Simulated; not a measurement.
{"formula": "Na2CaNpCl8", "space_group": "P2/m", "property": "relaxed structure and formation energy", "method": {"name": "r²SCAN+rVV10", "program": "dft", "known_error": "On compounds of Pa to Cm in our tests, with or without rVV10, it missed over 50 measured formation enthalpies by 0.07 to 0.08 eV per atom and 147 volumes by 2.2% on average."}, "notes": ["A learned potential took the relaxation's first steps, and DFT finished it. No distortion of lower symmetry was looked for, except any that an order of spins or orbitals brings, so the crystal may be unstable against one.", "The values with spin–orbit coupling rest on a further run, with no atom moved and the spins started along c. All the others leave it out. With Pa to Cm we haven't tested the coupling's effect on the formation energy against measurement, and it can differ much between functionals and between programs.", "The hull is built from a list of measured and predicted phases of these elements, in the same method. Most of those were relaxed by a learned potential and then loosely by DFT, which in a few left the potential's cell as it was.", "In our tests the cohesive energies of Th to Cm missed by up to 1 eV per atom.", "A label such as Cl1 counts that element's sites, in the structure's order.", "The formation energy is relative to bcc Na, fcc Ca, α-Np and Cl₂ molecules.", "Our list of phases has no other structure of this formula, so none was compared.", "A partly filled 5f shell has several states in r²SCAN, and a calculation can end in one that is up to 0.1 eV per atom above the lowest, with another gap and another ranking of the magnetic orders.", "The moments on neptunium are the spins alone, without the orbital moment, which opposes the spin and is usually as large or larger. The real moments on neptunium, and their order, may be quite different, or they may vanish.", "Neptunium has no stable isotope, so this crystal is radioactive.", "With spin–orbit coupling a gap in r²SCAN+rVV10 is usually too narrow, so it needn't be nearer the real one than the gap without.", "r²SCAN+rVV10 can choose the wrong magnetic order, or give one to a crystal that really has none."], "caution": "Some of these results are doubtful; see the notes after them.", "structure": {"cell": {"a": 6.153, "b": 8.247, "c": 6.47, "beta": 92.24}, "sites": [["Na", "2i", 0, 0.2368, 0], ["Ca", "1g", 0.5, 0, 0.5], ["Np", "1h", 0.5, 0.5, 0.5], ["Cl", "2m", 0.2392, 0, 0.1719], ["Cl", "2n", 0.2449, 0.5, 0.171], ["Cl", "4o", 0.2677, 0.2657, 0.6544]], "relaxed_in": "r²SCAN+rVV10", "before_relaxation": {"source": "a calculated one from the Alexandria database", "space_group": "P2/m", "cell": {"a": 6.485, "b": 8.389, "c": 6.632, "beta": 93.84}, "sites": [["Na", "2i", 0, 0.235, 0], ["Ca", "1g", 0.5, 0, 0.5], ["Np", "1h", 0.5, 0.5, 0.5], ["Cl", "2m", 0.2202, 0, 0.1923], ["Cl", "2n", 0.2271, 0.5, 0.1933], ["Cl", "4o", 0.2977, 0.2682, 0.6679]]}}, "values": {"formation_energy_eV_per_atom": -2.308, "energy_above_hull_meV_per_atom": 37, "cohesive_energy_eV_per_atom": 3.97, "band_gap_eV": 1.73, "gap_is_direct": false, "least_direct_gap_eV": 1.76, "density_g_per_cm3": 3.07, "volume_Å3_per_atom": 27.34, "magnetic_order": "ferromagnetic", "kind_of_order_is_decided_in_this_method": false, "net_moment_μB_per_formula_unit": 3.0, "formation_energy_with_spin_orbit_eV_per_atom": -2.306, "band_gap_with_spin_orbit_eV": 1.58, "dimensions_of_bonding": 3, "is_polar": false, "nearest_neighbours_Å": {"Np–Cl": 2.59, "Ca–Cl": 2.61, "Na–Cl": 2.66}, "neighbours": {"Na": "6 Cl (2 at 2.66 and 4 at 2.84 Å) [NaCl₆ octahedron, angles 80 to 97°]", "Ca": "6 Cl (2 at 2.61 and 4 at 2.82 Å) [CaCl₆ octahedron, angles 78 to 102°]", "Np": "6 Cl (2 at 2.59 and 4 at 2.62 Å) [NpCl₆ octahedron, angles 85 to 95°]", "Cl1": "1 Ca at 2.61 Å and 2 Na at 2.66 Å", "Cl2": "1 Np at 2.59 Å and 2 Na at 2.84 Å", "Cl3": "1 Np at 2.62 Å, 1 Ca at 2.82 Å and 1 Na at 2.84 Å"}, "shortest_distances_of_other_pairs_Å": {"Na–Na": 3.91}, "lowest_mixture_of_other_formulas": [{"formula": "Na2NpCl6", "space_group": "P4_2/mnm", "share_of_atoms": 0.75, "formation_energy_eV_per_atom": -2.19, "structure_is_from": "Alexandria"}, {"formula": "CaCl2", "space_group": "Pbca", "share_of_atoms": 0.25, "formation_energy_eV_per_atom": -2.808, "structure_is_by_analogy": true}], "energy_above_that_mixture_meV_per_atom": 37}, "notes_on_the_results": {"notes": ["Through its 6 Cl, Na shares edges with 2 Na, and corners with 4 Ca and 4 Np. Through its 6 Cl, Ca shares edges with 2 Np, and corners with 8 Na. Through its 6 Cl, Np shares edges with 2 Ca, and corners with 8 Na.", "The CaCl₂ in the mixture lies 10 meV per atom below a measured form, which is in space group Pnnm (COD 1011280).", "The magnetic order is undecided, since the states that were compared may fill their orbitals differently.", "The band gap is indirect, from the zone-boundary point k = (0.5, 0.5, 0) to the zone-boundary point k = (0.5, 0.5, −0.5). Both edges of the gap belong to the majority spin. The least direct gap within one spin lies at the zone-boundary point k = (0.5, 0.5, 0). r²SCAN puts the filled 5f levels of neptunium too high and the empty ones too low, so the real gap may be much wider than r²SCAN's, as it was by 1.5 to 2 eV in our tests of three dioxides. Here k is in the reciprocal axes of the conventional cell."]}, "run_times": {"relaxation_and_ground_state": ["The learned potential PET-OMat, first guess at the structure, which DFT may not use (12 atoms): 7 s on 4 vCPUs (AMD EPYC).", "r²SCAN+rVV10 single point, 6 runs (12 atoms): from 26 s (36 k-points, light settings) to 2.3 min (36 k-points, spin-polarised, light settings) on 4 vCPUs (Intel Xeon), summing to 8.6 min.", "r²SCAN+rVV10 single point, 11 runs (spin-polarised): from 13 s (24 atoms, 18 k-points, light settings) to 3.6 min (24 atoms, 54 k-points) on 16 vCPUs, summing to 11 min.", "r²SCAN+rVV10 relaxation, 3 runs (spin-polarised): from 2.1 min (24 atoms, 16 k-points, 2 steps) to 4.2 min (12 atoms, 36 k-points, 12 steps) on 16 vCPUs, summing to 9.8 min.", "r²SCAN+rVV10 single point with band energies, 3 runs (12 atoms, spin-polarised): from 25 s (108 k-points, bands at 49 k-points) to 75 s (108 k-points, bands at 93 k-points) on 16 vCPUs, summing to 2.2 min.", "r²SCAN+rVV10+SOC single point with band energies, 2 runs (12 atoms, 24 k-points): 65 s (bands at 17 k-points) and 7.0 min (with a search for the band edges over many further k-points) on 16 vCPUs.", "Together these used 8.8 vCPU-hours."]}}